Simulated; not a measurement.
{"formula": "CsTi(C2O4)2·5H2O", "space_group": "P2_1/m", "property": "electric field gradients and quadrupole couplings", "method": {"name": "r²SCAN+U+rVV10 (U = 1.4 eV on Ti)", "program": "dft", "known_error": "In our tests on 74 crystals, none a known magnet or with a U, 83 quadrupole couplings lay typically 10% from the measured ones, but small ones can be far off, and in four salts with nearly degenerate d orbitals Fe's Mössbauer splittings were mostly 1.6 to 3 times too large."}, "notes": ["The gradients are for atoms at rest. Vzz is the tensor's principal value of largest size. A coupling is the size of eQVzz/h, for the isotope's tabulated quadrupole moment Q (Stone, IAEA, INDC(NDS)-0833, 2021). A site's number counts its element's sites in the structure's order.", "The gradients are those of the magnetic state, whose order, uneven filling of the orbitals or slight distortion can give a site a gradient or an asymmetry that the structure's symmetry forbids. Where it makes a site's atoms differ, the largest is given. An NQR line leaves out the hyperfine field of that order, which would split it.", "Our tests had no ²H. Where water or a CH₃, NH₃ or NH₄ group turns, a measured coupling is an average, and can be far smaller.", "The remaining notes are on the crystal's structure and ground state.", "r²SCAN+U+rVV10 can choose the wrong magnetic order, or give one to a crystal that really has none.", "A U can give moments to a compound with one d electron that really has none, as it does the metal SrVO₃, and VO₂, whose ions really pair."], "caution": "Some of these results are doubtful; see the notes after them.", "structure": {"cell": {"a": 6.222, "b": 11.469, "c": 7.958, "beta": 97.79}, "sites": [["Cs", "2e", 0.0597, 0.25, 0.2168], ["Ti", "2e", 0.3398, 0.25, 0.724], ["H", "4f", 0.0639, 0.678, 0.3724], ["H", "4f", 0.1898, 0.5308, 0.2332], ["H", "4f", 0.2416, 0.5049, 0.428], ["H", "4f", 0.3194, 0.679, 0.0602], ["H", "4f", 0.4649, 0.6817, 0.5553], ["C", "4f", 0.2708, 0.0316, 0.9077], ["C", "4f", 0.3405, 0.5102, 0.7405], ["O", "2e", 0.0191, 0.25, 0.61], ["O", "2e", 0.48, 0.25, 0.5021], ["O", "2e", 0.6447, 0.25, 0.8716], ["O", "4f", 0.1309, 0.5352, 0.341], ["O", "4f", 0.243, 0.5399, 0.0208], ["O", "4f", 0.248, 0.1407, 0.9168], ["O", "4f", 0.3622, 0.6155, 0.7142], ["O", "4f", 0.3708, 0.0729, 0.6404]], "relaxed_in": "r²SCAN+U+rVV10 (U = 1.4 eV on Ti)", "starting_structure": "a measured one from the Crystallography Open Database"}, "values": {"sites": {"Cs": {"Vzz_1e21_V_per_m2": -9.84, "asymmetry": 0.04, "isotope": "133Cs", "quadrupole_coupling_size_MHz": 0.816, "highest_NQR_line_MHz": 0.175}, "Ti": {"Vzz_1e21_V_per_m2": 8.07, "asymmetry": 0.13, "Vzz_axis": "towards a neighbouring O", "isotope": "49Ti", "quadrupole_coupling_size_MHz": 48.2, "highest_NQR_line_MHz": 10.3}, "H1": {"Vzz_1e21_V_per_m2": 2.91, "asymmetry": 0.1, "isotope": "2H", "quadrupole_coupling_size_MHz": 0.201, "highest_NQR_line_MHz": 0.156}, "H2": {"Vzz_1e21_V_per_m2": 3.47, "asymmetry": 0.11, "isotope": "2H", "quadrupole_coupling_size_MHz": 0.24, "highest_NQR_line_MHz": 0.186}, "H3": {"Vzz_1e21_V_per_m2": 3.85, "asymmetry": 0.11, "isotope": "2H", "quadrupole_coupling_size_MHz": 0.266, "highest_NQR_line_MHz": 0.206}, "H4": {"Vzz_1e21_V_per_m2": 3.1, "asymmetry": 0.15, "isotope": "2H", "quadrupole_coupling_size_MHz": 0.214, "highest_NQR_line_MHz": 0.169}, "H5": {"Vzz_1e21_V_per_m2": 2.97, "asymmetry": 0.11, "isotope": "2H", "quadrupole_coupling_size_MHz": 0.205, "highest_NQR_line_MHz": 0.16}, "C1": {"Vzz_1e21_V_per_m2": 3.81, "asymmetry": 0.37}, "C2": {"Vzz_1e21_V_per_m2": 3.66, "asymmetry": 0.37}, "O1": {"Vzz_1e21_V_per_m2": -11.7, "asymmetry": 0.8, "isotope": "17O", "quadrupole_coupling_size_MHz": 7.26, "highest_NQR_line_MHz": 1.98}, "O2": {"Vzz_1e21_V_per_m2": -12.0, "asymmetry": 0.57, "isotope": "17O", "quadrupole_coupling_size_MHz": 7.41, "highest_NQR_line_MHz": 2.1}, "O3": {"Vzz_1e21_V_per_m2": -12.5, "asymmetry": 0.73, "isotope": "17O", "quadrupole_coupling_size_MHz": 7.76, "highest_NQR_line_MHz": 2.15}, "O4": {"Vzz_1e21_V_per_m2": -13.0, "asymmetry": 0.89, "isotope": "17O", "quadrupole_coupling_size_MHz": 8.03, "highest_NQR_line_MHz": 2.16}, "O5": {"Vzz_1e21_V_per_m2": -12.5, "asymmetry": 0.51, "isotope": "17O", "quadrupole_coupling_size_MHz": 7.74, "highest_NQR_line_MHz": 2.22}, "O6": {"Vzz_1e21_V_per_m2": -10.8, "asymmetry": 0.7, "isotope": "17O", "quadrupole_coupling_size_MHz": 6.71, "highest_NQR_line_MHz": 1.86}, "O7": {"Vzz_1e21_V_per_m2": -12.9, "asymmetry": 0.32, "isotope": "17O", "quadrupole_coupling_size_MHz": 8.0, "highest_NQR_line_MHz": 2.35}, "O8": {"Vzz_1e21_V_per_m2": -10.0, "asymmetry": 0.88, "isotope": "17O", "quadrupole_coupling_size_MHz": 6.21, "highest_NQR_line_MHz": 1.67}}}, "ground_state": {"method": "r²SCAN+U+rVV10", "program": "dft", "energy_above_hull_meV_per_atom": 39, "magnetic_order": "ferromagnetic", "kind_of_order_is_decided_in_this_method": false}, "notes_on_the_results": {"notes": ["Where the asymmetry is near 1, Vzz's sign and axis say little.", "The remaining notes are on the crystal's structure and ground state.", "Its volume ends 6% smaller than in the measured structure from which it began. The calculation leaves out thermal and zero-point expansion.", "The magnetic order is undecided, since the lowest states are too close to rank with confidence.", "The gap depends on the order: in r²SCAN+U+rVV10 and on the same k-points, another state, with opposed spins and no net moment, has a gap that is 0.08 eV wider.", "The electrons with a U may settle in several states, and this is the lowest that a search found in this cell."]}, "run_times": {"this_property": ["r²SCAN+U+rVV10 single point with electric field gradients (58 atoms, 72 k-points, spin-polarised): 65 s on 16 vCPUs (AMD EPYC)."]}}